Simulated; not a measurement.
{"formula": "La4In3Ga", "space_group": "Pmm2", "property": "relaxed structure and formation energy", "method": {"name": "r²SCAN", "program": "dft", "known_error": "On alloys and other crystals with few anions or none in our tests, it missed measured formation enthalpies by 0.05 eV per atom and volumes by 1.5% on average. Its competing phases and elements may have used any of our builds. Put on one zero, their energies agreed within 0.13 meV per atom in nine of ten, but about one magnetic run in fifty ended in another state."}, "notes": ["A learned potential took the relaxation's first steps, and DFT finished it. No distortion of lower symmetry was looked for, except any that an order of spins or orbitals brings, so the crystal may be unstable against one.", "The hull is built from a list of measured and predicted phases of these elements, in the same method. Most of those were relaxed by a learned potential and then loosely by DFT, which in a few left the potential's cell as it was.", "The states at the Fermi level are averaged over about 0.1 eV.", "A label such as La1 counts that element's sites, in the structure's order.", "The formation energy is relative to double hcp La, tetragonal In and α-Ga."], "caution": "Some of these results are doubtful; see the notes after them.", "structure": {"cell": {"a": 4.513, "b": 4.795, "c": 11.837}, "sites": [["La", "1a", 0, 0, 0], ["La", "1b", 0, 0.5, 0.4981], ["La", "1c", 0.5, 0, 0.2632], ["La", "1d", 0.5, 0.5, 0.7836], ["In", "1a", 0, 0, 0.7136], ["In", "1b", 0, 0.5, 0.205], ["In", "1c", 0.5, 0, 0.5561], ["Ga", "1d", 0.5, 0.5, 0.0613]], "relaxed_in": "r²SCAN", "before_relaxation": {"source": "a guess, made by putting other elements into another crystal's structure, and relaxing or resizing it with learned potentials", "space_group": "Pmm2", "cell": {"a": 4.486, "b": 4.644, "c": 11.819}, "sites": [["La", "1a", 0, 0, 0], ["La", "1b", 0, 0.5, 0.4966], ["La", "1c", 0.5, 0, 0.2765], ["La", "1d", 0.5, 0.5, 0.7863], ["In", "1a", 0, 0, 0.7179], ["In", "1b", 0, 0.5, 0.2091], ["In", "1c", 0.5, 0, 0.562], ["Ga", "1d", 0.5, 0.5, 0.0636]]}}, "values": {"formation_energy_eV_per_atom": -0.638, "energy_above_hull_meV_per_atom": 30, "cohesive_energy_eV_per_atom": 3.86, "band_gap_eV": 0.0, "states_at_fermi_level_per_eV_per_atom": 0.57, "unenhanced_sommerfeld_coefficient_mJ_per_K2_per_mol_of_atoms": 1.35, "density_g_per_cm3": 6.29, "volume_Å3_per_atom": 32.02, "magnetic_order": "ferromagnetic", "kind_of_order_is_decided_in_this_method": false, "net_moment_μB_per_formula_unit": 0.55, "dimensions_of_bonding": 3, "is_polar": true, "nearest_neighbours_Å": {"In–Ga": 2.83, "In–In": 2.93, "La–Ga": 3.29, "La–In": 3.36}, "neighbours": {"La1": "4 Ga at 3.37 Å, 3 In (1 at 3.39 and 2 at 3.41 Å) and 6 La (2 at 3.85 and 4 at 4.17 Å)", "La2": "7 In (4 at 3.36, 1 at 3.47 and 2 at 3.50 Å) and 6 La (2 at 4.06 and 4 at 4.31 Å)", "La3": "5 In (4 at 3.36 and 1 at 3.47 Å), 2 Ga at 3.39 Å and 6 La (2 at 3.85 and 4 at 4.31 Å)", "La4": "1 Ga at 3.29 Å, 6 In (4 at 3.40 and 2 at 3.61 Å) and 6 La (2 at 4.06 and 4 at 4.17 Å)", "In1 and In3": "2 In at 2.93 Å (101° apart) and 7 La at 3.36 to 3.61 Å", "In2": "2 Ga at 2.83 Å (106° apart) and 7 La (4 at 3.36, 2 at 3.41 and 1 at 3.47 Å)", "Ga": "2 In at 2.83 Å (106° apart) and 7 La (1 at 3.29, 4 at 3.37 and 2 at 3.39 Å)"}, "lowest_mixture_of_other_formulas": [{"formula": "LaIn", "space_group": "I4/mmm", "share_of_atoms": 0.75, "formation_energy_eV_per_atom": -0.66, "structure_is_from": "our own calculations"}, {"formula": "LaGa", "space_group": "Cmcm", "share_of_atoms": 0.25, "formation_energy_eV_per_atom": -0.69, "structure_is_from": "the Materials Project"}], "energy_above_that_mixture_meV_per_atom": 30}, "notes_on_the_results": {"notes": ["Learned potentials relaxed some other structures of this formula and put them higher, and DFT didn't calculate them, so one may still be lower.", "The magnetic order is undecided, since a rougher run with opposed spins, which are slight within the atomic spheres, ended near or below parallel spins and wasn't followed up. DFT often gives a metal weak moments that the real one lacks, so this one's may not be real."]}, "run_times": {"relaxation_and_ground_state": ["The learned potential PET-MAD, first guess at the structure, which DFT may not use (8 atoms): 12 s on 4 vCPUs (AMD EPYC).", "r²SCAN single point, 7 runs (8 atoms): from 20 s (128 k-points, light settings) to 99 s (128 k-points, spin-polarised, light settings) on 4 vCPUs (Intel Xeon), summing to 6.5 min.", "r²SCAN single point, 5 runs (spin-polarised): from 12 s to 50 s (both of those: 16 atoms, 64 k-points, light settings) on 16 vCPUs, summing to 2.0 min.", "r²SCAN relaxation, 2 runs (8 atoms, 168 k-points): 8 s (4 steps) and 82 s (spin-polarised, 7 steps) on 16 vCPUs.", "r²SCAN single point with band energies (8 atoms, 336 k-points, bands at 177 k-points, spin-polarised): 23 s on 16 vCPUs (AMD EPYC).", "Together these used 88 vCPU-minutes."]}}